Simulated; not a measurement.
{"formula": "Mn3Cm2Sb3O14", "space_group": "C2/m", "property": "magnetic ground state among collinear orders", "method": {"name": "r²SCAN+U (U = 1.7 eV on Mn)", "program": "dft", "known_error": "On oxides and halides with a U in our tests, it told rightly whether a magnet has a net moment or is an antiferromagnet in 158 of 184, missed measured ordered moments by 0.3 μB on average, and gave an order to 10 of 11 that really have none."}, "notes": ["The moments are spins alone, and a site's is that within a sphere whose radius is about 0.4 of its atom's shortest bond.", "A label such as Mn1 counts that element's sites, in the structure's order.", "The values with spin–orbit coupling rest on a further run, with no atom moved and the spins started along c. All the others leave it out.", "Nearly all the compounds of Cm from which the hull is built are copies of like elements' compounds, so a missing competing phase is likelier than usual.", "In our tests on oxides, the gap in r²SCAN with a U missed measured ones by 0.5 eV on average, and was about as often too wide as too narrow.", "With spin–orbit coupling a gap in r²SCAN+U is usually too narrow, so it needn't be nearer the real one than the gap without."], "caution": "Some of these results are doubtful; see the notes after them.", "values": {"magnetic_order": "ferrimagnetic", "kind_of_order_is_decided_in_this_method": true, "net_moment_μB_per_formula_unit": 8.0, "magnetisation_T": 0.34, "site_moments_μB": {"Mn1": -4.28, "Mn2": 3.4, "Mn3": -4.17, "Cm": 6.4, "O3": 0.05}, "with_spin_orbit": {"sizes_of_spin_moments_μB": {"Mn": {"from": 3.4, "to": 4.28}, "Cm": 6.22}, "net_spin_moment_μB_per_formula_unit": 7.67}, "without_it_on_the_same_k_points": {"sizes_of_spin_moments_μB": {"Mn": {"from": 3.4, "to": 4.28}, "Cm": 6.4}, "net_spin_moment_μB_per_formula_unit": 8.0}, "list_of_orders": [{"order": "the ground state's order (spins opposed in all of the Cm–Mn3 pairs at 3.59 Å, none of the Mn1–Mn3 pairs at 3.64 Å and all of the Mn2–Mn3 pairs at 5.10 Å)", "energy_meV_per_magnetic_atom": -14.5}, {"order": "spins opposed in half of the Cm–Mn3 pairs at 3.59 Å, all of the Mn1–Mn3 pairs at 3.64 Å and all of the Mn2–Mn3 pairs at 5.10 Å", "energy_meV_per_magnetic_atom": -12.3}, {"order": "spins opposed in half of the Cm–Mn3 pairs at 3.59 Å, all of the Mn1–Mn3 pairs at 3.64 Å and none of the Mn2–Mn3 pairs at 5.10 Å", "energy_meV_per_magnetic_atom": -11.8}, {"order": "Cm opposed to Mn (spins opposed in all of the Cm–Mn3 pairs at 3.59 Å, none of the Mn1–Mn3 pairs at 3.64 Å and none of the Mn2–Mn3 pairs at 5.10 Å)", "energy_meV_per_magnetic_atom": -11.2}, {"order": "parallel spins", "energy_meV_per_magnetic_atom": 0}]}, "structure": {"cell": {"a": 12.318, "b": 7.343, "c": 7.279, "beta": 124.25}, "sites": [["Mn", "2a", 0, 0, 0], ["Mn", "2b", 0, 0.5, 0], ["Mn", "2c", 0, 0, 0.5], ["Cm", "4f", 0.25, 0.25, 0.5], ["Sb", "2d", 0, 0.5, 0.5], ["Sb", "4e", 0.25, 0.25, 0], ["O", "4i", 0.1078, 0, 0.3598], ["O", "4i", 0.1759, 0, 0.9414], ["O", "4i", 0.4113, 0, 0.6481], ["O", "8j", 0.1221, 0.295, 0.6774], ["O", "8j", 0.1279, 0.3054, 0.0837]], "relaxed_in": "r²SCAN+U (U = 1.7 eV on Mn)", "starting_structure": "a guess, made by putting other elements into another crystal's structure, with its cell estimated from like compounds, by learned potentials and a fit to DFT's volumes"}, "ground_state": {"method": "r²SCAN+U", "program": "dft", "energy_above_hull_meV_per_atom": 13}, "notes_on_the_results": {"notes": ["By their coarse meshes of k-points, the list's energies can be several meV off.", "Spins are opposed in all of the Cm–Mn3 pairs at 3.59 Å and in none of the Mn1–Mn3 pairs at 3.64 Å.", "This is the lowest state found from 28 collinear starts. The list's distances and energies, per Mn or Cm atom, are from rougher runs with fewer k-points, on the structure relaxed from parallel spins. With the two compared states relaxed and with the full k-points, this state lies 14.6 meV per Mn or Cm atom below parallel spins. The list leaves out further states, from −11.6 up.", "The electrons with a U may settle in several states, and this is the lowest that a search found in this cell."]}}